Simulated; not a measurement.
{"formula": "LaMn3Ga4O12", "space_group": "Im-3", "property": "Bader charges", "method": {"name": "r²SCAN+U (U = 1.7 eV on Mn), with Bader's analysis of the density", "program": "our DFT code", "known_error": "In our tests on over 100 crystals, our DFT code's and VASP's mean charges of an element differed by 0.01 e in the median, and by about 0.3 e at most, in perchlorates, where our DFT code's match a calculation with all the electrons."}, "notes": ["A Bader charge is not an oxidation state: in a salt it's usually smaller, and in an alloy it also counts how the atoms share the space.", "Our own script averages the atoms' charges, and gives any maximum of the density on a bond between two like atoms of a non-metal or metalloid to those atoms.", "The remaining notes are on the crystal's structure and ground state.", "In our tests on oxides, the gap in r²SCAN with a U missed measured ones by 0.5 eV on average, and was about as often too wide as too narrow.", "r²SCAN+U can choose the wrong magnetic order, or give one to a crystal that really has none."], "values": {"mean_charges_e": {"La": 2.16, "Mn": 1.82, "Ga": 2.01, "O": -1.3}, "mean_basin_volumes_Å3": {"La": 15.9, "Mn": 8.9, "Ga": 6.8, "O": 11.2}}, "structure": {"cell": {"a": 7.416}, "sites": [["La", "2a", 0, 0, 0], ["Mn", "6b", 0, 0.5, 0.5], ["Ga", "8c", 0.25, 0.25, 0.25], ["O", "24g", 0, 0.1767, 0.3096]], "relaxed_in": "r²SCAN+U (U = 1.7 eV on Mn)", "starting_structure": "a calculated one from the Alexandria database"}, "ground_state": {"method": "r²SCAN+U", "program": "our DFT code", "energy_above_hull_meV_per_atom": 16, "magnetic_order": "antiferromagnetic"}, "run_times": {"this_property": ["Our DFT code, r²SCAN+U single point with Bader charges (40 atoms, 108 k-points, spin-polarised): 32 s on 16 vCPUs (AMD EPYC)."]}}